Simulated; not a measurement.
{"formula": "Ca2MnHfO6", "space_group": "P2_1/c", "property": "orbital make-up of the electronic states", "method": {"name": "r²SCAN+U (U = 1.7 eV on Mn), with Löwdin's projections of the states", "program": "our DFT code", "known_error": "In our tests on eleven compounds of Cr to Ni, VASP's U, which acts on other orbitals than our DFT code's, gave the d states 1 to 9 points more of the valence edge, in one made the lowest empty state another band's, and moved the d states' centre up by up to 0.4 eV and the anion's p down by up to 0.6 in the five where those were compared, while another choice of orbitals often changes a share by 10 to 60% of itself."}, "notes": ["Our DFT code projects the states on free atoms' orbitals, made orthogonal by Löwdin's method, and our own script averages over energy, so counts and shares are approximate.", "A shell's centre is the mean energy of the middle 80% of its filled states, over all its element's atoms, and its marks are the means around their 10% and 90% points. Its count includes its share of the bonds, so a formally empty shell has one too.", "What a shell has below the lowest energy that is counted, as in the 2s bands of N, O and F, is left out, so its count can be short.", "Energies are from the valence-band top, and states are counted down to −12 eV. A shell may have gaps between its marks, so its centre is a mean and needn't be a level. Weight in a distant band can pull a mark far out, and the centre too.", "The U lowers the filled states of the shell that it acts on and raises the empty ones, so these figures depend on its size.", "The shares of the highest filled and the lowest empty state are means over any states that are degenerate with them. Those within 0.3 eV can differ, since a flatter band nearby can outweigh that state.", "The rest of the states lies in shells that aren't named, such as most elements' outer s, or in no orbital, as between the atoms. Most metals' empty p shells aren't projected on, so their neighbours' counts and shares take in part of that weight.", "The empty d shell of Ca is projected on for the shares, and not for the counts.", "The d shell of Ca is wide enough to take in part of the neighbours' states, so its weight in the filled states can be too high.", "These states are calculated without spin–orbit coupling, which would split Hf 5d.", "The remaining notes are on the crystal's structure and ground state.", "In our tests on oxides, the gap in r²SCAN with a U missed measured ones by 0.5 eV on average, and was about as often too wide as too narrow.", "r²SCAN+U can choose the wrong magnetic order, or give one to a crystal that really has none."], "caution": "The crystal's structure or ground state is in some doubt; see the notes after the results.", "values": {"filled_shells": {"Mn 3d": {"electrons_per_atom": 4.8, "centre_eV": -3.46, "lower_mark_eV": -4.7, "upper_mark_eV": -0.6}, "Hf 5d": {"electrons_per_atom": 1.8, "centre_eV": -2.82, "lower_mark_eV": -4.4, "upper_mark_eV": -1.2}, "O 2p": {"electrons_per_atom": 5.1, "centre_eV": -1.81, "lower_mark_eV": -4.1, "upper_mark_eV": -0.2}}, "shares_within_0.3_eV_of_the_valence_band_top_percent": {"O 2p": 90, "Mn 3d": 5, "Ca 3d": 2, "the rest": 2}, "shares_within_0.3_eV_of_the_conduction_band_bottom_percent": {"Mn 3d": 53, "O 2p": 27, "Hf 5d": 9, "Ca 3d": 1, "the rest": 9}, "shares_of_the_highest_filled_state_percent": {"O 2p": 97, "Ca 3d": 1, "the rest": 2}, "shares_of_the_lowest_empty_state_percent": {"Mn 3d": 54, "O 2p": 23, "Hf 5d": 13, "Ca 3d": 1, "the rest": 9}}, "structure": {"cell": {"a": 5.414, "b": 5.51, "c": 9.392, "beta": 124.86}, "sites": [["Ca", "4e", 0.2388, 0.0438, 0.7489], ["Mn", "2a", 0, 0, 0], ["Hf", "2d", 0.5, 0, 0.5], ["O", "4e", 0.1525, 0.2178, 0.4564], ["O", "4e", 0.2385, 0.6993, 0.4566], ["O", "4e", 0.3222, 0.0228, 0.2394]], "relaxed_in": "r²SCAN+U (U = 1.7 eV on Mn)", "starting_structure": "a calculated one from the Alexandria database"}, "ground_state": {"method": "r²SCAN+U", "program": "our DFT code", "energy_above_hull_meV_per_atom": 5, "magnetic_order": "antiferromagnetic"}, "notes_on_the_results": {"notes": ["The remaining notes are on the crystal's structure and ground state.", "In rougher runs, whose k-points may differ, another magnetic order has nearly the lowest one's energy, and a gap in r²SCAN+U that is about 0.3 eV wider."]}, "run_times": {"this_property": ["Our DFT code, r²SCAN+U single point with density of states, 2 runs (20 atoms, 100 k-points, 800-point k-mesh for the density of states, spin-polarised): 2.5 to 6.5 min each on 16 vCPUs (AMD EPYC).", "Of these, the runs added for the analysis of the shells (methods run: r²SCAN+U) used 40 vCPU-minutes.", "Of these, the runs added for the analysis of the band edges (methods run: r²SCAN+U) used 1.7 vCPU-hours.", "A calculation may also rest on runs that weren't added for it."]}}